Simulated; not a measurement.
{"formula": "Na2MnVSe4", "space_group": "P2/m", "property": "electric field gradients and quadrupole couplings", "method": {"name": "r²SCAN", "program": "dft", "known_error": "In our tests on 74 crystals, none a known magnet or with a U, 83 quadrupole couplings lay typically 10% from the measured ones, but small ones can be far off, and in four salts with nearly degenerate d orbitals Fe's Mössbauer splittings were mostly 1.6 to 3 times too large."}, "notes": ["The gradients are for atoms at rest. Vzz is the tensor's principal value of largest size. A coupling is the size of eQVzz/h, for the isotope's tabulated quadrupole moment Q (Stone, IAEA, INDC(NDS)-0833, 2021). A site's number counts its element's sites in the structure's order.", "The gradients are those of the magnetic state, whose order, uneven filling of the orbitals or slight distortion can give a site a gradient or an asymmetry that the structure's symmetry forbids. Where it makes a site's atoms differ, the largest is given. An NQR line leaves out the hyperfine field of that order, which would split it.", "The remaining notes are on the crystal's structure and ground state.", "Without a U, r²SCAN can turn an insulating sulfide or selenide with moments into a metal, as r²SCAN did GaV₄S₈ in our tests, though most such metals had no gap in HSE06 either.", "r²SCAN can give a metal moments that are too large, or that the real one lacks, and can choose the wrong order."], "caution": "Some of these results are doubtful; see the notes after them.", "values": {"sites": {"Na1": {"Vzz_1e21_V_per_m2": -0.32, "asymmetry": 0.61, "Vzz_axis": "at 43° to its shortest bond (to Se)", "isotope": "23Na", "quadrupole_coupling_size_MHz": 0.807, "highest_NQR_line_MHz": 0.428}, "Na2": {"Vzz_1e21_V_per_m2": -0.34, "asymmetry": 0.32, "Vzz_axis": "at 37° to its shortest bond (to Se)", "isotope": "23Na", "quadrupole_coupling_size_MHz": 0.846, "highest_NQR_line_MHz": 0.43}, "Mn": {"Vzz_1e21_V_per_m2": -1.09, "asymmetry": 0.89, "isotope": "55Mn", "quadrupole_coupling_size_MHz": 8.67, "highest_NQR_line_MHz": 2.34}, "V": {"Vzz_1e21_V_per_m2": 4.57, "asymmetry": 0.9, "isotope": "51V", "quadrupole_coupling_size_MHz": 5.74, "highest_NQR_line_MHz": 1.12}, "Se1": {"Vzz_1e21_V_per_m2": -7.06, "asymmetry": 0.49}, "Se2": {"Vzz_1e21_V_per_m2": 11.1, "asymmetry": 0.24}}}, "structure": {"cell": {"a": 6.582, "b": 3.802, "c": 7.128, "beta": 108.28}, "sites": [["Na", "1a", 0, 0, 0], ["Na", "1e", 0.5, 0.5, 0], ["Mn", "1f", 0, 0.5, 0.5], ["V", "1g", 0.5, 0, 0.5], ["Se", "2m", 0.2361, 0, 0.7034], ["Se", "2n", 0.2703, 0.5, 0.2924]], "relaxed_in": "r²SCAN", "starting_structure": "a calculated one from the Alexandria database"}, "ground_state": {"method": "r²SCAN", "program": "dft", "energy_above_hull_meV_per_atom": 0, "magnetic_order": "ferromagnetic"}, "notes_on_the_results": {"notes": ["At Mn, V, Se1 and Se2, a coarser mesh of k-points may change the gradient by up to a quarter, or by 0.04 × 10²¹ V/m² where it is small.", "Where the asymmetry is near 1, Vzz's sign and axis say little."]}, "run_times": {"this_property": ["r²SCAN single point with electric field gradients, 2 runs (8 atoms, spin-polarised): 2.0 min (1,120 k-points) and 6.3 min (2,304 k-points) on 16 vCPUs (Intel Xeon)."]}}